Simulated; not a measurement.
{"series": "Permittivity and gap: Ruddlesden–Popper Sr₂TiO₄ with 1 La for Sr and 1 M for Ti in 4 formula units, in the lowest arrangement found, stress-free", "what_changes": "M", "about": "These values are gathered from the members' own records, and the series may have further members that aren't given here. A pair of members is compared in the methods that have both. The methods disagree on it if two put it in opposite orders, each by more than any stated margin, and it's otherwise too close to tell if one is within that margin. Signs are counted likewise. A percentage is null where the mean size is within the margin. Agreement between methods doesn't show that they're right.", "quantities": [{"quantity": "1000 over the mean static permittivity", "methods_and_checks": ["DFT in VASP at 0 K, in small ordered cells, from structures that the learned potential PET-MAD proposed. Each functional has its own relaxations. A ferroelectric cell's permittivity is that of one frozen domain. So a dopant or strain that makes it more polar can lower it here, and yet raise it at room temperature, by bringing the Curie point nearer. No such permittivity has a check against measurements. Of the checks against measurements that bear on such cells, r²SCAN+rVV10 passed 2 and missed 3, as the members' records say. It missed the check of changes with doping and alloying. A doped cell is one arrangement in one shape of cell, either of which can decide the sign of a change."], "members": [{"member": "Al", "note": "As the cell repeats, its added La and Al atoms form endless rows of sites under 4 Å apart. By formal charges, its ions' shifts give a polarisation in µC/cm² of 0.9 in r²SCAN+rVV10, 0.9 in PBEsol and 1 in the LDA. Its own record lists a doubt.", "r²SCAN+rVV10": 27.7, "PBEsol": 16.2, "LDA": 25.4}, {"member": "Sc", "note": "As the cell repeats, its added La and Sc atoms form endless rows of sites under 4 Å apart. By formal charges, its ions' shifts give a polarisation in µC/cm² of 3.9 in r²SCAN+rVV10, 4.3 in PBEsol and 4.1 in the LDA. Its own record lists a doubt.", "r²SCAN+rVV10": 19.4, "PBEsol": 15.1, "LDA": 21.1}], "agreement": {"margin": 0.4, "all methods": {"on_each_member's_sign": {"agree": 2, "disagree": 0}, "on_each_pair's_order": {"agree": 1, "disagree": 0}}, "PBEsol against r²SCAN+rVV10": {"on_each_member's_sign": {"agree": 2, "disagree": 0}, "on_each_pair's_order": {"agree": 1, "disagree": 0}, "mean_difference": -7.9, "mean_absolute_difference_as_percent_of_the_mean_size": 33.5, "mean_absolute_difference_in_changes_between_members_as_percent_of_their_mean_size": 86.7}, "LDA against r²SCAN+rVV10": {"on_each_member's_sign": {"agree": 2, "disagree": 0}, "on_each_pair's_order": {"agree": 1, "disagree": 0}, "mean_difference": -0.3, "mean_absolute_difference_as_percent_of_the_mean_size": 8.5, "mean_absolute_difference_in_changes_between_members_as_percent_of_their_mean_size": 48.2}}}, {"quantity": "the permittivity between fields of ±1 MV/cm along the most polarisable axis", "methods_and_checks": ["DFT in VASP at 0 K, in small ordered cells, from structures that the learned potential PET-MAD proposed. Each functional has its own relaxations. Of the checks against measurements that bear on such cells, r²SCAN+rVV10 passed none and missed 1, as the members' records say. A doped cell is one arrangement in one shape of cell, either of which can decide the sign of a change."], "members": [{"member": "Al", "note": "As the cell repeats, its added La and Al atoms form endless rows of sites under 4 Å apart. Its own record lists a doubt.", "r²SCAN+rVV10": 43.8, "PBEsol": 61.4, "LDA": 47.7}, {"member": "Sc", "note": "As the cell repeats, its added La and Sc atoms form endless rows of sites under 4 Å apart. Its own record lists a doubt.", "r²SCAN+rVV10": 61.1, "PBEsol": 73.1, "LDA": 58.2}], "agreement": {"margin": 1.7, "all methods": {"on_each_member's_sign": {"agree": 2, "disagree": 0}, "on_each_pair's_order": {"agree": 1, "disagree": 0}}, "PBEsol against r²SCAN+rVV10": {"on_each_member's_sign": {"agree": 2, "disagree": 0}, "on_each_pair's_order": {"agree": 1, "disagree": 0}, "mean_difference": 14.8, "mean_absolute_difference_as_percent_of_the_mean_size": 28.2, "mean_absolute_difference_in_changes_between_members_as_percent_of_their_mean_size": 32.4}, "LDA against r²SCAN+rVV10": {"on_each_member's_sign": {"agree": 2, "disagree": 0}, "on_each_pair's_order": {"agree": 1, "disagree": 0}, "mean_difference": 0.5, "mean_absolute_difference_as_percent_of_the_mean_size": 6.5, "mean_absolute_difference_in_changes_between_members_as_percent_of_their_mean_size": 39.3}}}, {"quantity": "the gap, in eV", "methods_and_checks": ["DFT in VASP at 0 K, in small ordered cells, from structures that the learned potential PET-MAD proposed. Each functional has its own relaxations, but for the hybrids and any G₀W₀, which are on the r²SCAN+rVV10 structures. Of the checks against measurements that bear on such cells, HSE06 passed 1 and missed none, as the members' records say. A doped cell is one arrangement in one shape of cell, either of which can decide the sign of a change."], "members": [{"member": "Al", "note": "As the cell repeats, its added La and Al atoms form endless rows of sites under 4 Å apart. Its own record lists a doubt.", "r²SCAN+rVV10": 2.28, "PBEsol": 1.87, "LDA": 1.85, "HSE06": 3.39, "dielectric-dependent hybrid": 3.74}, {"member": "Sc", "note": "As the cell repeats, its added La and Sc atoms form endless rows of sites under 4 Å apart. Its own record lists a doubt.", "r²SCAN+rVV10": 2.3, "PBEsol": 1.87, "LDA": 1.83, "HSE06": 3.43, "dielectric-dependent hybrid": 3.75}], "agreement": {"margin": 0.02, "all methods": {"on_each_member's_sign": {"agree": 2, "disagree": 0}, "on_each_pair's_order": {"agree": 0, "disagree": 0, "too_close_to_tell": 1}}, "PBEsol against r²SCAN+rVV10": {"on_each_member's_sign": {"agree": 2, "disagree": 0}, "on_each_pair's_order": {"agree": 0, "disagree": 0, "too_close_to_tell": 1}, "mean_difference": -0.42, "mean_absolute_difference_as_percent_of_the_mean_size": 18.3, "mean_absolute_difference_in_changes_between_members_as_percent_of_their_mean_size": 100.0}, "LDA against r²SCAN+rVV10": {"on_each_member's_sign": {"agree": 2, "disagree": 0}, "on_each_pair's_order": {"agree": 0, "disagree": 0, "too_close_to_tell": 1}, "mean_difference": -0.45, "mean_absolute_difference_as_percent_of_the_mean_size": 19.7, "mean_absolute_difference_in_changes_between_members_as_percent_of_their_mean_size": 200.0}, "HSE06 against r²SCAN+rVV10": {"on_each_member's_sign": {"agree": 2, "disagree": 0}, "on_each_pair's_order": {"agree": 0, "disagree": 0, "too_close_to_tell": 1}, "mean_difference": 1.12, "mean_absolute_difference_as_percent_of_the_mean_size": 48.9, "mean_absolute_difference_in_changes_between_members_as_percent_of_their_mean_size": 100.0}, "dielectric-dependent hybrid against r²SCAN+rVV10": {"on_each_member's_sign": {"agree": 2, "disagree": 0}, "on_each_pair's_order": {"agree": 0, "disagree": 0, "too_close_to_tell": 1}, "mean_difference": 1.46, "mean_absolute_difference_as_percent_of_the_mean_size": 63.5, "mean_absolute_difference_in_changes_between_members_as_percent_of_their_mean_size": 50.0}}}]}